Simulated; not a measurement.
{"formula": "SrLaCuTe2S", "space_group": "Cmcm", "property": "refractive index and optical absorption", "method": {"name": "r²SCAN+rVV10 by independent particles, moved to HSE06's gap, without excitons, local fields, phonons or spin–orbit coupling", "program": "dft", "known_error": "In our tests on 54 crystals with direct gaps over 1.2 eV, it missed the refractive index measured below the gap by 3% on average, while Abbe numbers were about a quarter too high, and absorption near the edge was often only half the measured."}, "notes": ["If p, d or f levels of Te form a band edge, spin–orbit coupling mixes them, which can brighten a weak or forbidden transition, though not one that parity forbids, and can shrink the spread between polarisations. r²SCAN+rVV10 misplaces the f levels of La, so the transitions from or to them are unreliable.", "The onsets share the error of HSE06's gap. In our tests on 80 compounds of Cu or Ag, HSE06 missed the measured gap by 0.35 eV on average, and was usually too narrow.", "Coordinates of k are in the reciprocal axes of the conventional cell.", "The remaining notes are on the crystal's structure and ground state.", "r²SCAN+rVV10 puts Cu's and Ag's filled d levels too high, so such a compound's gap is typically 0.6 to 1.1 eV too narrow, and can close.", "With spin–orbit coupling a gap in r²SCAN+rVV10 is usually too narrow, so it needn't be nearer the real one than the gap without."], "caution": "Some of these results are doubtful; see the notes after them.", "structure": {"cell": {"a": 4.302, "b": 14.271, "c": 10.925}, "sites": [["Sr", "4c", 0, 0.2812, 0.25], ["La", "4a", 0, 0, 0], ["Cu", "4c", 0, 0.5253, 0.25], ["Te", "8f", 0, 0.3481, 0.5747], ["S", "4c", 0, 0.9353, 0.25]], "relaxed_in": "r²SCAN+rVV10", "starting_structure": "a calculated one from the Open Quantum Materials Database"}, "values": {"refractive_index_at_long_wavelengths": 2.79, "electronic_permittivity": 7.8, "refractive_index_at_589_nm": 3.24, "refractive_index_at_589_nm_by_polarisation": {"along a": 3.21, "along b": 3.37, "along c": 3.13}, "birefringence_at_long_wavelengths": 0.045, "birefringence_at_589_nm": 0.234, "abbe_number": null, "onset_of_direct_absorption_at_1_per_μm_eV": 1.95, "onset_above_band_gap_eV": 0.67, "onset_of_direct_absorption_at_10_per_μm_eV": 2.83, "direct_absorption_at_589_nm_per_μm": 2.4, "efficiency_of_an_ideal_solar_cell_0.5_μm_thick_by_direct_absorption_percent": 14.5}, "ground_state": {"method": "r²SCAN+rVV10", "program": "dft", "energy_above_hull_meV_per_atom": 84, "magnetic_order": "none"}, "notes_on_the_results": {"notes": ["Every transition is moved up by 0.40 eV, which makes the least direct gap 1.80 eV, as in HSE06. The band gap in HSE06 is 1.28 eV, and without phonons nothing is absorbed between the two.", "The transition across r²SCAN+rVV10's least direct gap, at a point near k = (0, 0.5, 0), is weak: its Kane energy 2|p|²/m is 0.03 eV, as a mean over polarisations (0.00 along a, 0.00 along b and 0.08 along c). The first transition at that point whose mean Kane energy is 1 eV or more lies 0.81 eV higher.", "Some polarisation reaches 1 per μm at 1.87 eV, and at 2.15 eV all of them do, a spread of 0.27 eV. By axis, it is first reached at 1.87 eV along a, 1.96 eV along b and 2.15 eV along c.", "Up to 9 eV, the mean ε₂, smoothed by 0.1 eV, has peaks of 9.7 at 4.1 eV and 9.2 at 5.7 eV.", "Light of 589 nm lies above the direct gap, so the index there is the real part of a complex one, which we haven't tested and which can change fast with the wavelength. The mean index rises by 0.2706 from 656 to 486 nm, for an Abbe number of 8.3, which doesn't count, since the crystal absorbs at or near those wavelengths.", "Sunlight (AM1.5G) offers 36.4 mA/cm² above the band gap of 1.28 eV, of which a film 500 nm thick on a mirror, with no reflection at its front, absorbs 16.4 by direct transitions. With only the radiative loss of a perfect absorber with that gap, a film's efficiency would be 14.5%. With so indirect a gap a real film also absorbs with a phonon's help, as silicon does, and could be far more efficient.", "Spin–orbit coupling, which is left out, narrows the least direct gap by 0.20 eV, and may move the onsets by as much. The absorption at 589 nm could then be much stronger."]}, "run_times": {"this_property": ["HSE06 single point with band energies (12 atoms, 81 k-points, bands at 6 k-points): 38 s on 16 vCPUs (AMD EPYC).", "r²SCAN+rVV10 single point with independent-particle optics (12 atoms, 81 k-points, 172 bands, k·p interpolation between the k-points): 69 s on 4 vCPUs (AMD EPYC).", "r²SCAN+rVV10 single point with independent-particle optics (12 atoms, 81 k-points, 1 k-point for the optics, 53 empty bands): 32 s on 4 vCPUs (AMD EPYC).", "Together these used 17 vCPU-minutes."]}}